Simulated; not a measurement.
{"formula": "CsKLiH3", "space_group": "P2_1/m", "property": "refractive index and optical absorption", "method": {"name": "r²SCAN by independent particles, moved to HSE06's gap, without excitons, local fields, phonons or spin–orbit coupling", "program": "dft", "known_error": "In our tests on 54 crystals with direct gaps over 1.2 eV, it missed the refractive index measured below the gap by 3% on average, while Abbe numbers were about a quarter too high, and absorption near the edge was often only half the measured."}, "notes": ["The onsets share the error of HSE06's gap. In our tests on 150 semiconductors to which it gave 1 to 4 eV, HSE06 missed the measured gap by 0.3 eV on average, and was up to about 1 eV too narrow in ionic ones.", "The remaining notes are on the crystal's structure and ground state.", "The gap in r²SCAN is typically 20 to 30% too narrow, by our tests."], "structure": {"cell": {"a": 8.467, "b": 3.915, "c": 8.763, "beta": 102.99}, "sites": [["Cs", "2e", 0.2143, 0.25, 0.1841], ["K", "2e", 0.1658, 0.25, 0.6482], ["Li", "2e", 0.6035, 0.25, 0.0768], ["H", "2e", 0.4704, 0.25, 0.8753], ["H", "2e", 0.8242, 0.25, 0.1145], ["H", "2e", 0.834, 0.25, 0.566]], "relaxed_in": "r²SCAN", "starting_structure": "a calculated one from the Alexandria database"}, "values": {"refractive_index_at_long_wavelengths": 1.6, "electronic_permittivity": 2.55, "refractive_index_at_589_nm": 1.64, "refractive_index_at_589_nm_by_polarisation": {"at 33° from a": 1.62, "along b": 1.65, "at 20° from c": 1.65}, "birefringence_at_long_wavelengths": 0.033, "birefringence_at_589_nm": 0.036, "abbe_number": 19, "onset_of_direct_absorption_at_1_per_μm_eV": 4.03, "onset_above_band_gap_eV": 0.13, "onset_of_direct_absorption_at_10_per_μm_eV": 4.4, "direct_absorption_at_589_nm_per_μm": 0, "efficiency_of_an_ideal_solar_cell_0.5_μm_thick_by_direct_absorption_percent": 0.0}, "ground_state": {"method": "r²SCAN", "program": "dft", "energy_above_hull_meV_per_atom": 55, "magnetic_order": "none"}, "notes_on_the_results": {"notes": ["Every transition is moved up by 0.62 eV, which makes the least direct gap 4.01 eV, as in HSE06. The band gap in HSE06 is 3.90 eV, and without phonons nothing is absorbed between the two.", "The transition across r²SCAN's least direct gap, at Γ, is weak: its Kane energy 2|p|²/m is 0.59 eV, as a mean over polarisations. The first transition at that point whose mean Kane energy is 1 eV or more lies 0.61 eV higher.", "Some polarisation reaches 1 per μm at 4.01 eV, and at 4.32 eV all of them do, a spread of 0.32 eV. The first polarisation lies at 9° from a and the last along b, 90° apart.", "Up to 11 eV, the mean ε₂, smoothed by 0.1 eV, has peaks of 1.9 at 5.2 eV, 2.9 at 5.8 eV and 2.9 at 6.5 eV."]}, "run_times": {"this_property": ["HSE06 single point with band energies (12 atoms, 30 k-points, bands at 9 k-points): 20 s on 16 vCPUs (Intel Xeon).", "r²SCAN single point with independent-particle optics (12 atoms, 72 k-points, 77 bands, k·p interpolation between the k-points): 30 s on 4 vCPUs (AMD EPYC).", "r²SCAN single point with independent-particle optics (12 atoms, 72 k-points, 1 k-point for the optics, 24 empty bands): 21 s on 4 vCPUs (Intel Xeon).", "Together these used 8.7 vCPU-minutes."]}}